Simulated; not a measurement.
{"material": "amorphous Al₀.₉Ge₀.₁O₁.₅₅ on GaN", "family": "amorphous insulators on GaN and silicon carbide", "design": {"channel": "GaN", "host": "Al", "guest": "Ge", "share": 0.1, "nitrogen": 0}, "what": "one periodic stack of amorphous Al₀.₉Ge₀.₁O₁.₅₅ and GaN(0001), with two interfaces", "formula": "Al46Ga120Ge5H18N120O88", "method": "Quenched from the melt with the learned potential PET-MAD, and partly relaxed in r²SCAN with the channel's inner planes held. The barriers use this stack's line-up, HSE06 edges for the channel, and dielectric-dependent PBE0 edges for the vibrating glass. The channel is two mirrored halves, whose backs are capped with hydrogen and face each other across a gap.", "check_against_measurements": {"summary": "Barriers for holes were compared with 18 photoemission values from three groups, mostly of simple oxides on GaN. A change of insulator within one group's values was 0.63 eV off, against 1.03 eV for predicting no change, but among the metal oxides alone it was hardly better than predicting no change. Barriers for electrons failed the same check (1.6 eV off, no better than no change), and oxynitrides, the interface's own dipole and the other properties are unchecked.", "properties": {"barrier for holes": {"bar": "missed, with an error in a change of 0.63 eV, where 0.5 was allowed and predicting no change gives 1.03", "least_change_taken_as_resolved": "0.65 eV"}}, "failed": {"barrier for electrons": "an error in a change of 1.63 eV, against a bar of 0.50 and 1.60 for predicting no change"}}, "known_limit": "Against 12 measured cases on GaN and SiC, ten of this method's conduction edges were within about 0.8 eV, as often high as low. MgO's was about 3 eV too low, and that of an oxide of Al and Ti 1.5 eV too high. So a change in the barrier for electrons between insulators was no better than predicting none.", "caveats": ["By our own rule, a cell is partly crystallised if its cations' strongest Bragg peak is over half a perfect crystal's. Glassy ones have 0.15 to 0.4 of it, and some lie between.", "The hybrid's gaps of these glasses can miss those of real films by about 2 eV either way. Silica's is 9.9 eV against a measured 8.9 (Afanas'ev and Stesmans, 2000), and MgO's barriers on GaN are 2.3 eV for holes and 0.1 for electrons, against a measured 1.2 and 2.8 (Supardan and colleagues, 2019)."], "against_photoemission": "This very pair wasn't compared. In the check's Al₂O₃ on GaN, the insulator's conduction edge over the channel's valence edge is 0.13 eV above the median of 3 series of measurements (whose values span 0.8 eV), and the barrier for holes is within 0.1 eV of the median of 2 series of measurements (whose values span 0.8 eV). This design may miss by another amount.", "quench_ps": 13.8, "partly_crystallised": false, "strongest_bragg_peak_of_the_cations": 0.253, "barriers_ev": {"electrons": 3.147, "holes": 0.709}, "r2scan_gap_at_one_k_point_ev": 1.354, "largest_force_left_ev_angstrom": 0.097, "structure_from_learned_potential": {"lattice_angstrom": [[9.567, 5.524, 0.0], [-9.567, 5.524, 0.0], [0.0, 0.0, 47.262]], "sites_fractional": [["Ga", 0.0096, 0.4985, 0.594], ["Ga", 0.1647, 0.8306, 0.5933], ["Ga", 0.0028, 0.0007, 0.5918], ["Ga", 0.1675, 0.3309, 0.5917], ["Ga", 0.3334, 0.6692, 0.5939], ["Ga", 0.3329, 0.1691, 0.5934], ["Ga", 0.5049, 0.4958, 0.5925], ["Ga", 0.6655, 0.8287, 0.5925], ["Ga", 0.5081, 0.0004, 0.5946], ["Ga", 0.6705, 0.3285, 0.5927], ["Ga", 0.8402, 0.671, 0.5929], ["Ga", 0.8405, 0.1692, 0.5935], ["N", 0.1692, 0.668, 0.5791], ["N", 0.3373, 0.0002, 0.5828], ["N", 0.1692, 0.1655, 0.5781], ["N", 0.3386, 0.5024, 0.5817], ["N", 0.5017, 0.8326, 0.5798], ["N", 0.5042, 0.3307, 0.5793], ["N", 0.6696, 0.6644, 0.5795], ["N", 0.8323, 0.9976, 0.5809], ["N", 0.6714, 0.1642, 0.5794], ["N", 0.8388, 0.5001, 0.5822], ["N", 0.0027, 0.8342, 0.5786], ["N", 0.0022, 0.3326, 0.5784], ["Ga", 0.1668, 0.6667, 0.5384], ["Ga", 0.334, 0.0001, 0.5396], ["Ga", 0.1671, 0.1665, 0.5378], ["Ga", 0.3341, 0.5008, 0.5391], ["Ga", 0.4999, 0.8334, 0.5386], ["Ga", 0.5003, 0.3327, 0.5383], ["Ga", 0.6671, 0.6665, 0.5383], ["Ga", 0.8331, 1.0, 0.5388], ["Ga", 0.6672, 0.1658, 0.5385], ["Ga", 0.8345, 0.5001, 0.5393], ["Ga", 0.0005, 0.8335, 0.538], ["Ga", 0.9999, 0.3333, 0.538], ["N", 0.0, 0.5, 0.5252], ["N", 0.1667, 0.8333, 0.5252], ["N", 0.0, 0.0, 0.5252], ["N", 0.1667, 0.3333, 0.5252], ["N", 0.3333, 0.6667, 0.5252], ["N", 0.3333, 0.1667, 0.5252], ["N", 0.5, 0.5, 0.5252], ["N", 0.6667, 0.8333, 0.5252], ["N", 0.5, 0.0, 0.5252], ["N", 0.6667, 0.3333, 0.5252], ["N", 0.8333, 0.6667, 0.5252], ["N", 0.8333, 0.1667, 0.5252], ["Ga", 0.0, 0.5, 0.4838], ["Ga", 0.1667, 0.8333, 0.4838], ["Ga", 0.0, 0.0, 0.4838], ["Ga", 0.1667, 0.3333, 0.4838], ["Ga", 0.3333, 0.6667, 0.4838], ["Ga", 0.3333, 0.1667, 0.4838], ["Ga", 0.5, 0.5, 0.4838], ["Ga", 0.6667, 0.8333, 0.4838], ["Ga", 0.5, 0.0, 0.4838], ["Ga", 0.6667, 0.3333, 0.4838], ["Ga", 0.8333, 0.6667, 0.4838], ["Ga", 0.8333, 0.1667, 0.4838], ["N", 0.1667, 0.6667, 0.4702], ["N", 0.3333, 1.0, 0.4702], ["N", 0.1667, 0.1667, 0.4702], ["N", 0.3333, 0.5, 0.4702], ["N", 0.5, 0.8333, 0.4702], ["N", 0.5, 0.3333, 0.4702], ["N", 0.6667, 0.6667, 0.4702], ["N", 0.8333, 1.0, 0.4702], ["N", 0.6667, 0.1667, 0.4702], ["N", 0.8333, 0.5, 0.4702], ["N", 0.0, 0.8333, 0.4702], ["N", 1.0, 0.3333, 0.4702], ["Ga", 0.1667, 0.6667, 0.4288], ["Ga", 0.3333, 1.0, 0.4288], ["Ga", 0.1667, 0.1667, 0.4288], ["Ga", 0.3333, 0.5, 0.4288], ["Ga", 0.5, 0.8333, 0.4288], ["Ga", 0.5, 0.3333, 0.4288], ["Ga", 0.6667, 0.6667, 0.4288], ["Ga", 0.8333, 1.0, 0.4288], ["Ga", 0.6667, 0.1667, 0.4288], ["Ga", 0.8333, 0.5, 0.4288], ["Ga", 0.0, 0.8333, 0.4288], ["Ga", 1.0, 0.3333, 0.4288], ["N", 0.0, 0.5, 0.4153], ["N", 0.1667, 0.8333, 0.4153], ["N", 0.0, 0.0, 0.4153], ["N", 0.1667, 0.3333, 0.4153], ["N", 0.3333, 0.6667, 0.4153], ["N", 0.3333, 0.1667, 0.4153], ["N", 0.5, 0.5, 0.4153], ["N", 0.6667, 0.8333, 0.4153], ["N", 0.5, 0.0, 0.4153], ["N", 0.6667, 0.3333, 0.4153], ["N", 0.8333, 0.6667, 0.4153], ["N", 0.8333, 0.1667, 0.4153], ["Ga", 0.0, 0.5, 0.3738], ["Ga", 0.1667, 0.8333, 0.3738], ["Ga", 0.0, 0.0, 0.3738], ["Ga", 0.1667, 0.3333, 0.3738], ["Ga", 0.3333, 0.6667, 0.3738], ["Ga", 0.3333, 0.1667, 0.3738], ["Ga", 0.5, 0.5, 0.3738], ["Ga", 0.6667, 0.8333, 0.3738], ["Ga", 0.5, 0.0, 0.3738], ["Ga", 0.6667, 0.3333, 0.3738], ["Ga", 0.8333, 0.6667, 0.3738], ["Ga", 0.8333, 0.1667, 0.3738], ["N", 0.1667, 0.6667, 0.3603], ["N", 0.3333, 1.0, 0.3603], ["N", 0.1667, 0.1667, 0.3603], ["N", 0.3333, 0.5, 0.3603], ["N", 0.5, 0.8333, 0.3603], ["N", 0.5, 0.3333, 0.3603], ["N", 0.6667, 0.6667, 0.3603], ["N", 0.8333, 1.0, 0.3603], ["N", 0.6667, 0.1667, 0.3603], ["N", 0.8333, 0.5, 0.3603], ["N", 0.0, 0.8333, 0.3603], ["N", 1.0, 0.3333, 0.3603], ["H", 0.3333, 1.0, 0.3387], ["H", 0.1667, 0.1667, 0.3387], ["H", 0.3333, 0.5, 0.3387], ["H", 0.5, 0.8333, 0.3387], ["H", 0.6667, 0.6667, 0.3387], ["H", 0.6667, 0.1667, 0.3387], ["H", 0.8333, 0.5, 0.3387], ["H", 0.0, 0.8333, 0.3387], ["H", 1.0, 0.3333, 0.3387], ["Ga", 0.0032, 0.505, 0.0002], ["Ga", 0.1695, 0.8338, 0.0025], ["Ga", 0.0022, 0.001, 0.0003], ["Ga", 0.1666, 0.3302, 0.0011], ["Ga", 0.3292, 0.6622, 0.9996], ["Ga", 0.3326, 0.1578, 0.9997], ["Ga", 0.4958, 0.4982, 0.0016], ["Ga", 0.672, 0.8338, 0.0006], ["Ga", 0.503, 0.9991, 0.0033], ["Ga", 0.6697, 0.3295, 0.0], ["Ga", 0.8285, 0.662, 0.0009], ["Ga", 0.8279, 0.162, 0.9989], ["N", 0.1682, 0.6658, 0.0149], ["N", 0.3358, 0.9978, 0.0159], ["N", 0.1696, 0.1651, 0.0139], ["N", 0.3299, 0.4979, 0.0145], ["N", 0.5003, 0.8276, 0.0125], ["N", 0.5007, 0.3307, 0.0117], ["N", 0.6646, 0.6643, 0.0145], ["N", 0.8353, 0.0013, 0.014], ["N", 0.6692, 0.1668, 0.015], ["N", 0.8331, 0.4982, 0.014], ["N", 0.9975, 0.8307, 0.0126], ["N", 0.9972, 0.3316, 0.0114], ["Ga", 0.1672, 0.6663, 0.0555], ["Ga", 0.3338, 0.0002, 0.0561], ["Ga", 0.1675, 0.1664, 0.0551], ["Ga", 0.3329, 0.5, 0.0554], ["Ga", 0.4997, 0.8316, 0.0548], ["Ga", 0.5001, 0.3324, 0.0544], ["Ga", 0.6666, 0.6665, 0.0554], ["Ga", 0.8338, 0.0006, 0.055], ["Ga", 0.6679, 0.1673, 0.0556], ["Ga", 0.8334, 0.4996, 0.0551], ["Ga", 0.9994, 0.8331, 0.0548], ["Ga", 0.9992, 0.3328, 0.0542], ["N", 0.0, 0.5, 0.0685], ["N", 0.1667, 0.8333, 0.0685], ["N", 0.0, 0.0, 0.0685], ["N", 0.1667, 0.3333, 0.0685], ["N", 0.3333, 0.6667, 0.0685], ["N", 0.3333, 0.1667, 0.0685], ["N", 0.5, 0.5, 0.0685], ["N", 0.6667, 0.8333, 0.0685], ["N", 0.5, 0.0, 0.0685], ["N", 0.6667, 0.3333, 0.0685], ["N", 0.8333, 0.6667, 0.0685], ["N", 0.8333, 0.1667, 0.0685], ["Ga", 0.0, 0.5, 0.1099], ["Ga", 0.1667, 0.8333, 0.1099], ["Ga", 0.0, 0.0, 0.1099], ["Ga", 0.1667, 0.3333, 0.1099], ["Ga", 0.3333, 0.6667, 0.1099], ["Ga", 0.3333, 0.1667, 0.1099], ["Ga", 0.5, 0.5, 0.1099], ["Ga", 0.6667, 0.8333, 0.1099], ["Ga", 0.5, 0.0, 0.1099], ["Ga", 0.6667, 0.3333, 0.1099], ["Ga", 0.8333, 0.6667, 0.1099], ["Ga", 0.8333, 0.1667, 0.1099], ["N", 0.1667, 0.6667, 0.1234], ["N", 0.3333, 1.0, 0.1234], ["N", 0.1667, 0.1667, 0.1234], ["N", 0.3333, 0.5, 0.1234], ["N", 0.5, 0.8333, 0.1234], ["N", 0.5, 0.3333, 0.1234], ["N", 0.6667, 0.6667, 0.1234], ["N", 0.8333, 1.0, 0.1234], ["N", 0.6667, 0.1667, 0.1234], ["N", 0.8333, 0.5, 0.1234], ["N", 0.0, 0.8333, 0.1234], ["N", 1.0, 0.3333, 0.1234], ["Ga", 0.1667, 0.6667, 0.1649], ["Ga", 0.3333, 1.0, 0.1649], ["Ga", 0.1667, 0.1667, 0.1649], ["Ga", 0.3333, 0.5, 0.1649], ["Ga", 0.5, 0.8333, 0.1649], ["Ga", 0.5, 0.3333, 0.1649], ["Ga", 0.6667, 0.6667, 0.1649], ["Ga", 0.8333, 1.0, 0.1649], ["Ga", 0.6667, 0.1667, 0.1649], ["Ga", 0.8333, 0.5, 0.1649], ["Ga", 0.0, 0.8333, 0.1649], ["Ga", 1.0, 0.3333, 0.1649], ["N", 0.0, 0.5, 0.1784], ["N", 0.1667, 0.8333, 0.1784], ["N", 0.0, 0.0, 0.1784], ["N", 0.1667, 0.3333, 0.1784], ["N", 0.3333, 0.6667, 0.1784], ["N", 0.3333, 0.1667, 0.1784], ["N", 0.5, 0.5, 0.1784], ["N", 0.6667, 0.8333, 0.1784], ["N", 0.5, 0.0, 0.1784], ["N", 0.6667, 0.3333, 0.1784], ["N", 0.8333, 0.6667, 0.1784], ["N", 0.8333, 0.1667, 0.1784], ["Ga", 0.0, 0.5, 0.2198], ["Ga", 0.1667, 0.8333, 0.2198], ["Ga", 0.0, 0.0, 0.2198], ["Ga", 0.1667, 0.3333, 0.2198], ["Ga", 0.3333, 0.6667, 0.2198], ["Ga", 0.3333, 0.1667, 0.2198], ["Ga", 0.5, 0.5, 0.2198], ["Ga", 0.6667, 0.8333, 0.2198], ["Ga", 0.5, 0.0, 0.2198], ["Ga", 0.6667, 0.3333, 0.2198], ["Ga", 0.8333, 0.6667, 0.2198], ["Ga", 0.8333, 0.1667, 0.2198], ["N", 0.1667, 0.6667, 0.2334], ["N", 0.3333, 1.0, 0.2334], ["N", 0.1667, 0.1667, 0.2334], ["N", 0.3333, 0.5, 0.2334], ["N", 0.5, 0.8333, 0.2334], ["N", 0.5, 0.3333, 0.2334], ["N", 0.6667, 0.6667, 0.2334], ["N", 0.8333, 1.0, 0.2334], ["N", 0.6667, 0.1667, 0.2334], ["N", 0.8333, 0.5, 0.2334], ["N", 0.0, 0.8333, 0.2334], ["N", 1.0, 0.3333, 0.2334], ["H", 0.3333, 1.0, 0.2549], ["H", 0.1667, 0.1667, 0.2549], ["H", 0.3333, 0.5, 0.2549], ["H", 0.5, 0.8333, 0.2549], ["H", 0.6667, 0.6667, 0.2549], ["H", 0.6667, 0.1667, 0.2549], ["H", 0.8333, 0.5, 0.2549], ["H", 0.0, 0.8333, 0.2549], ["H", 1.0, 0.3333, 0.2549], ["O", 0.3724, 0.4064, 0.7735], ["O", 0.912, 0.2083, 0.7204], ["O", 0.1089, 0.0897, 0.7244], ["O", 0.4942, 0.8118, 0.6843], ["Al", 0.8466, 0.5583, 0.8288], ["O", 0.6811, 0.128, 0.6859], ["Al", 0.1573, 0.159, 0.6494], ["O", 0.0067, 0.5588, 0.9623], ["O", 0.9758, 0.1604, 0.922], ["O", 0.5553, 0.4886, 0.6315], ["O", 0.5229, 0.8691, 0.8308], ["O", 0.0713, 0.9758, 0.7847], ["Al", 0.4545, 0.2996, 0.7744], ["Al", 0.3548, 0.6855, 0.8366], ["O", 0.5058, 0.1389, 0.9226], ["Al", 0.1816, 0.9519, 0.76], ["O", 0.6363, 0.2794, 0.6311], ["Al", 0.1533, 0.7789, 0.8088], ["O", 0.2857, 0.6223, 0.9602], ["O", 0.3351, 0.7202, 0.632], ["O", 0.4868, 0.5377, 0.9632], ["O", 0.7192, 0.3302, 0.9612], ["O", 0.338, 0.855, 0.9245], ["O", 0.3173, 0.121, 0.773], ["Al", 0.7796, 0.3778, 0.8851], ["O", 0.7362, 0.179, 0.7707], ["O", 0.3608, 0.6953, 0.8742], ["Al", 0.2814, 0.7942, 0.889], ["O", 0.7982, 0.9117, 0.7032], ["O", 0.8406, 0.7159, 0.6316], ["Al", 0.0522, 0.4737, 0.8106], ["Al", 0.6512, 0.6585, 0.9484], ["O", 0.8146, 0.8856, 0.8182], ["O", 0.9422, 0.3797, 0.6763], ["Al", 0.477, 0.7659, 0.7196], ["Al", 0.8404, 0.004, 0.9442], ["O", 0.5015, 0.3718, 0.735], ["O", 0.1659, 0.7958, 0.7734], ["O", 0.6086, 0.1693, 0.8204], ["O", 0.8442, 0.0718, 0.857], ["O", 0.336, 0.219, 0.6313], ["O", 0.6163, 0.9416, 0.7335], ["O", 0.3961, 0.9758, 0.8737], ["O", 0.9763, 0.7329, 0.8194], ["O", 0.6097, 0.6538, 0.9131], ["Al", 0.9096, 0.3733, 0.7116], ["Al", 0.0191, 0.325, 0.6515], ["O", 0.148, 0.2382, 0.8112], ["O", 0.6601, 0.6314, 0.6816], ["Al", 0.1024, 0.9629, 0.7023], ["O", 0.4651, 0.9391, 0.7805], ["O", 0.7758, 0.6132, 0.9621], ["O", 0.4062, 0.2677, 0.8157], ["O", 0.9547, 0.812, 0.6857], ["Al", 0.1225, 0.1813, 0.9404], ["Ge", 0.2836, 0.2963, 0.8861], ["Al", 0.594, 0.2154, 0.7046], ["O", 0.5605, 0.9976, 0.6331], ["O", 0.0703, 0.501, 0.6306], ["O", 0.6167, 0.7739, 0.6318], ["O", 0.7463, 0.3613, 0.7198], ["Al", 0.6679, 0.1699, 0.941], ["Al", 0.1588, 0.716, 0.7185], ["O", 0.4398, 0.435, 0.8693], ["O", 0.1209, 0.2422, 0.8719], ["Al", 0.9694, 0.8904, 0.8144], ["Al", 0.1793, 0.6895, 0.9438], ["Al", 0.5056, 0.3123, 0.6469], ["Al", 0.1859, 0.5223, 0.7454], ["Al", 0.981, 0.6675, 0.8885], ["O", 0.7843, 0.6379, 0.7325], ["O", 0.3042, 0.9403, 0.8232], ["O", 0.0237, 0.002, 0.6298], ["Al", 0.7023, 0.8975, 0.8411], ["O", 0.6064, 0.3022, 0.8716], ["O", 0.1142, 0.7864, 0.6312], ["O", 0.2067, 0.8382, 0.9648], ["O", 0.7693, 0.2194, 0.9037], ["O", 0.1641, 0.7024, 0.6825], ["Al", 0.0258, 0.8639, 0.6508], ["O", 0.2189, 0.3954, 0.7278], ["O", 0.883, 0.4545, 0.804], ["O", 0.8494, 0.2006, 0.6325], ["O", 0.1939, 0.3348, 0.9622], ["O", 0.0884, 0.2307, 0.676], ["O", 0.5195, 0.0301, 0.965], ["Al", 0.3231, 0.4928, 0.9456], ["Al", 0.2399, 0.9813, 0.8569], ["Al", 0.7601, 0.0414, 0.7088], ["O", 0.5141, 0.262, 0.6798], ["O", 0.36, 0.5443, 0.8244], ["O", 0.1213, 0.0115, 0.8359], ["Al", 0.2685, 0.4146, 0.8001], ["O", 0.1714, 0.0239, 0.6687], ["O", 0.8937, 0.7638, 0.8924], ["Al", 0.8576, 0.119, 0.8937], ["O", 0.1158, 0.6532, 0.9091], ["O", 0.6729, 0.4995, 0.8297], ["O", 0.1838, 0.6496, 0.8233], ["O", 0.0009, 0.0327, 0.9619], ["Al", 0.5222, 0.3677, 0.8441], ["O", 0.8971, 0.5221, 0.8625], ["O", 0.1554, 0.4682, 0.7815], ["O", 0.3317, 0.1618, 0.8718], ["O", 0.041, 0.5255, 0.7301], ["O", 0.263, 0.2211, 0.9191], ["O", 0.4996, 0.1068, 0.7322], ["O", 0.9984, 0.3405, 0.8338], ["Al", 0.6898, 0.1649, 0.649], ["Ge", 0.5822, 0.051, 0.7553], ["Al", 0.4675, 0.6067, 0.8853], ["O", 0.6411, 0.3698, 0.7748], ["Al", 0.2209, 0.1263, 0.8051], ["O", 0.1655, 0.8807, 0.7248], ["Al", 0.4043, 0.457, 0.737], ["O", 0.3079, 0.1088, 0.9623], ["O", 0.7167, 0.8315, 0.9622], ["O", 0.1357, 0.2928, 0.6288], ["Al", 0.1633, 0.6679, 0.648], ["Al", 0.7523, 0.7856, 0.8931], ["O", 0.7813, 0.1155, 0.9602], ["O", 0.3288, 0.487, 0.9093], ["Ge", 0.4843, 0.9959, 0.8154], ["O", 0.77, 0.9426, 0.9093], ["Al", 0.6879, 0.4627, 0.7399], ["Al", 0.7247, 0.2953, 0.7942], ["Ge", 0.6731, 0.6585, 0.6468], ["Al", 0.8376, 0.5023, 0.9481], ["Al", 0.4737, 0.1461, 0.8866], ["Al", 0.0831, 0.2245, 0.7137], ["O", 0.4992, 0.6311, 0.7306], ["O", 0.8317, 0.5018, 0.9123], ["O", 0.6311, 0.7547, 0.8654], ["O", 0.1421, 0.8085, 0.8705], ["Al", 0.4987, 0.8278, 0.6493], ["Ge", 0.3646, 0.9987, 0.9466], ["Al", 0.0276, 0.2064, 0.8404], ["Al", 0.7913, 0.7489, 0.7055], ["O", 0.3012, 0.6994, 0.7334]]}, "structure_after_r2scan": {"lattice_angstrom": [[9.567, 5.524, 0.0], [-9.567, 5.524, 0.0], [0.0, 0.0, 47.262]], "sites_fractional": [["Ga", 0.0072, 0.4992, 0.5942], ["Ga", 0.1622, 0.8313, 0.5935], ["Ga", 0.0003, 0.0012, 0.5919], ["Ga", 0.1648, 0.3313, 0.592], ["Ga", 0.3309, 0.6703, 0.5941], ["Ga", 0.3302, 0.1699, 0.5936], ["Ga", 0.5026, 0.4968, 0.5926], ["Ga", 0.6629, 0.8292, 0.5928], ["Ga", 0.5061, 0.0012, 0.5946], ["Ga", 0.6675, 0.3289, 0.593], ["Ga", 0.8375, 0.6716, 0.5933], ["Ga", 0.8377, 0.17, 0.5938], ["N", 0.167, 0.6686, 0.5791], ["N", 0.3352, 0.001, 0.5827], ["N", 0.1668, 0.1662, 0.5781], ["N", 0.3363, 0.5031, 0.5817], ["N", 0.4995, 0.8333, 0.5797], ["N", 0.5017, 0.3314, 0.5793], ["N", 0.6673, 0.6653, 0.5795], ["N", 0.8297, 0.9982, 0.5809], ["N", 0.6691, 0.1651, 0.5793], ["N", 0.8364, 0.5007, 0.5823], ["N", 0.0001, 0.8345, 0.5786], ["N", 0.9998, 0.3334, 0.5785], ["Ga", 0.1666, 0.6668, 0.5386], ["Ga", 0.3338, 0.0001, 0.5398], ["Ga", 0.1669, 0.1666, 0.538], ["Ga", 0.3337, 0.5009, 0.5393], ["Ga", 0.4997, 0.8334, 0.5388], ["Ga", 0.5001, 0.3327, 0.5385], ["Ga", 0.6671, 0.6667, 0.5385], ["Ga", 0.8328, 0.0002, 0.5391], ["Ga", 0.6671, 0.1661, 0.5387], ["Ga", 0.8343, 0.5002, 0.5396], ["Ga", 0.0003, 0.8335, 0.5382], ["Ga", 0.9996, 0.3333, 0.5383], ["N", 0.0, 0.5, 0.5252], ["N", 0.1667, 0.8333, 0.5252], ["N", 0.0, 0.0, 0.5252], ["N", 0.1667, 0.3333, 0.5252], ["N", 0.3333, 0.6667, 0.5252], ["N", 0.3333, 0.1667, 0.5252], ["N", 0.5, 0.5, 0.5252], ["N", 0.6667, 0.8333, 0.5252], ["N", 0.5, 0.0, 0.5252], ["N", 0.6667, 0.3333, 0.5252], ["N", 0.8333, 0.6667, 0.5252], ["N", 0.8333, 0.1667, 0.5252], ["Ga", 0.0, 0.5, 0.4838], ["Ga", 0.1667, 0.8333, 0.4838], ["Ga", 0.0, 0.0, 0.4838], ["Ga", 0.1667, 0.3333, 0.4838], ["Ga", 0.3333, 0.6667, 0.4838], ["Ga", 0.3333, 0.1667, 0.4838], ["Ga", 0.5, 0.5, 0.4838], ["Ga", 0.6667, 0.8333, 0.4838], ["Ga", 0.5, 0.0, 0.4838], ["Ga", 0.6667, 0.3333, 0.4838], ["Ga", 0.8333, 0.6667, 0.4838], ["Ga", 0.8333, 0.1667, 0.4838], ["N", 0.1667, 0.6667, 0.4702], ["N", 0.3333, 1.0, 0.4702], ["N", 0.1667, 0.1667, 0.4702], ["N", 0.3333, 0.5, 0.4702], ["N", 0.5, 0.8333, 0.4702], ["N", 0.5, 0.3333, 0.4702], ["N", 0.6667, 0.6667, 0.4702], ["N", 0.8333, 1.0, 0.4702], ["N", 0.6667, 0.1667, 0.4702], ["N", 0.8333, 0.5, 0.4702], ["N", 0.0, 0.8333, 0.4702], ["N", 1.0, 0.3333, 0.4702], ["Ga", 0.1667, 0.6667, 0.4288], ["Ga", 0.3333, 1.0, 0.4288], ["Ga", 0.1667, 0.1667, 0.4288], ["Ga", 0.3333, 0.5, 0.4288], ["Ga", 0.5, 0.8333, 0.4288], ["Ga", 0.5, 0.3333, 0.4288], ["Ga", 0.6667, 0.6667, 0.4288], ["Ga", 0.8333, 1.0, 0.4288], ["Ga", 0.6667, 0.1667, 0.4288], ["Ga", 0.8333, 0.5, 0.4288], ["Ga", 0.0, 0.8333, 0.4288], ["Ga", 1.0, 0.3333, 0.4288], ["N", 0.0, 0.5, 0.4153], ["N", 0.1667, 0.8333, 0.4153], ["N", 0.0, 0.0, 0.4153], ["N", 0.1667, 0.3333, 0.4153], ["N", 0.3333, 0.6667, 0.4153], ["N", 0.3333, 0.1667, 0.4153], ["N", 0.5, 0.5, 0.4153], ["N", 0.6667, 0.8333, 0.4153], ["N", 0.5, 0.0, 0.4153], ["N", 0.6667, 0.3333, 0.4153], ["N", 0.8333, 0.6667, 0.4153], ["N", 0.8333, 0.1667, 0.4153], ["Ga", 0.0, 0.5, 0.3738], ["Ga", 0.1667, 0.8333, 0.3738], ["Ga", 0.0, 0.0, 0.3738], ["Ga", 0.1667, 0.3333, 0.3738], ["Ga", 0.3333, 0.6667, 0.3738], ["Ga", 0.3333, 0.1667, 0.3738], ["Ga", 0.5, 0.5, 0.3738], ["Ga", 0.6667, 0.8333, 0.3738], ["Ga", 0.5, 0.0, 0.3738], ["Ga", 0.6667, 0.3333, 0.3738], ["Ga", 0.8333, 0.6667, 0.3738], ["Ga", 0.8333, 0.1667, 0.3738], ["N", 0.1667, 0.6667, 0.3603], ["N", 0.3333, 1.0, 0.3603], ["N", 0.1667, 0.1667, 0.3603], ["N", 0.3333, 0.5, 0.3603], ["N", 0.5, 0.8333, 0.3603], ["N", 0.5, 0.3333, 0.3603], ["N", 0.6667, 0.6667, 0.3603], ["N", 0.8333, 1.0, 0.3603], ["N", 0.6667, 0.1667, 0.3603], ["N", 0.8333, 0.5, 0.3603], ["N", 0.0, 0.8333, 0.3603], ["N", 1.0, 0.3333, 0.3603], ["H", 0.3333, 1.0, 0.3387], ["H", 0.1667, 0.1667, 0.3387], ["H", 0.3333, 0.5, 0.3387], ["H", 0.5, 0.8333, 0.3387], ["H", 0.6667, 0.6667, 0.3387], ["H", 0.6667, 0.1667, 0.3387], ["H", 0.8333, 0.5, 0.3387], ["H", 0.0, 0.8333, 0.3387], ["H", 1.0, 0.3333, 0.3387], ["Ga", 0.0028, 0.5067, 0.9998], ["Ga", 0.1695, 0.8354, 0.0021], ["Ga", 0.0021, 0.0031, 0.9999], ["Ga", 0.1666, 0.3321, 0.001], ["Ga", 0.3288, 0.6638, 0.9995], ["Ga", 0.3321, 0.1594, 0.9993], ["Ga", 0.4959, 0.5003, 0.0014], ["Ga", 0.6719, 0.8354, 0.0003], ["Ga", 0.5024, 0.001, 0.0028], ["Ga", 0.6698, 0.3312, 0.9998], ["Ga", 0.8283, 0.6636, 0.0007], ["Ga", 0.8272, 0.1633, 0.9987], ["N", 0.1678, 0.6671, 0.0149], ["N", 0.3357, 0.9996, 0.0158], ["N", 0.1693, 0.1666, 0.0139], ["N", 0.3302, 0.4997, 0.0146], ["N", 0.5003, 0.8297, 0.0124], ["N", 0.5006, 0.3324, 0.0116], ["N", 0.6646, 0.666, 0.0145], ["N", 0.8351, 0.0027, 0.014], ["N", 0.6688, 0.1682, 0.015], ["N", 0.833, 0.4999, 0.014], ["N", 0.9974, 0.8326, 0.0124], ["N", 0.9969, 0.3332, 0.0115], ["Ga", 0.167, 0.6664, 0.0553], ["Ga", 0.3337, 0.0004, 0.0559], ["Ga", 0.1673, 0.1665, 0.0548], ["Ga", 0.3328, 0.5002, 0.0553], ["Ga", 0.4997, 0.832, 0.0545], ["Ga", 0.5001, 0.3327, 0.0541], ["Ga", 0.6666, 0.6668, 0.0552], ["Ga", 0.8337, 0.0008, 0.0548], ["Ga", 0.6677, 0.1674, 0.0555], ["Ga", 0.8334, 0.4999, 0.0549], ["Ga", 0.9994, 0.8333, 0.0545], ["Ga", 0.999, 0.3331, 0.054], ["N", 0.0, 0.5, 0.0685], ["N", 0.1667, 0.8333, 0.0685], ["N", 0.0, 0.0, 0.0685], ["N", 0.1667, 0.3333, 0.0685], ["N", 0.3333, 0.6667, 0.0685], ["N", 0.3333, 0.1667, 0.0685], ["N", 0.5, 0.5, 0.0685], ["N", 0.6667, 0.8333, 0.0685], ["N", 0.5, 0.0, 0.0685], ["N", 0.6667, 0.3333, 0.0685], ["N", 0.8333, 0.6667, 0.0685], ["N", 0.8333, 0.1667, 0.0685], ["Ga", 0.0, 0.5, 0.1099], ["Ga", 0.1667, 0.8333, 0.1099], ["Ga", 0.0, 0.0, 0.1099], ["Ga", 0.1667, 0.3333, 0.1099], ["Ga", 0.3333, 0.6667, 0.1099], ["Ga", 0.3333, 0.1667, 0.1099], ["Ga", 0.5, 0.5, 0.1099], ["Ga", 0.6667, 0.8333, 0.1099], ["Ga", 0.5, 0.0, 0.1099], ["Ga", 0.6667, 0.3333, 0.1099], ["Ga", 0.8333, 0.6667, 0.1099], ["Ga", 0.8333, 0.1667, 0.1099], ["N", 0.1667, 0.6667, 0.1234], ["N", 0.3333, 1.0, 0.1234], ["N", 0.1667, 0.1667, 0.1234], ["N", 0.3333, 0.5, 0.1234], ["N", 0.5, 0.8333, 0.1234], ["N", 0.5, 0.3333, 0.1234], ["N", 0.6667, 0.6667, 0.1234], ["N", 0.8333, 1.0, 0.1234], ["N", 0.6667, 0.1667, 0.1234], ["N", 0.8333, 0.5, 0.1234], ["N", 0.0, 0.8333, 0.1234], ["N", 1.0, 0.3333, 0.1234], ["Ga", 0.1667, 0.6667, 0.1649], ["Ga", 0.3333, 1.0, 0.1649], ["Ga", 0.1667, 0.1667, 0.1649], ["Ga", 0.3333, 0.5, 0.1649], ["Ga", 0.5, 0.8333, 0.1649], ["Ga", 0.5, 0.3333, 0.1649], ["Ga", 0.6667, 0.6667, 0.1649], ["Ga", 0.8333, 1.0, 0.1649], ["Ga", 0.6667, 0.1667, 0.1649], ["Ga", 0.8333, 0.5, 0.1649], ["Ga", 0.0, 0.8333, 0.1649], ["Ga", 1.0, 0.3333, 0.1649], ["N", 0.0, 0.5, 0.1784], ["N", 0.1667, 0.8333, 0.1784], ["N", 0.0, 0.0, 0.1784], ["N", 0.1667, 0.3333, 0.1784], ["N", 0.3333, 0.6667, 0.1784], ["N", 0.3333, 0.1667, 0.1784], ["N", 0.5, 0.5, 0.1784], ["N", 0.6667, 0.8333, 0.1784], ["N", 0.5, 0.0, 0.1784], ["N", 0.6667, 0.3333, 0.1784], ["N", 0.8333, 0.6667, 0.1784], ["N", 0.8333, 0.1667, 0.1784], ["Ga", 0.0, 0.5, 0.2198], ["Ga", 0.1667, 0.8333, 0.2198], ["Ga", 0.0, 0.0, 0.2198], ["Ga", 0.1667, 0.3333, 0.2198], ["Ga", 0.3333, 0.6667, 0.2198], ["Ga", 0.3333, 0.1667, 0.2198], ["Ga", 0.5, 0.5, 0.2198], ["Ga", 0.6667, 0.8333, 0.2198], ["Ga", 0.5, 0.0, 0.2198], ["Ga", 0.6667, 0.3333, 0.2198], ["Ga", 0.8333, 0.6667, 0.2198], ["Ga", 0.8333, 0.1667, 0.2198], ["N", 0.1667, 0.6667, 0.2334], ["N", 0.3333, 1.0, 0.2334], ["N", 0.1667, 0.1667, 0.2334], ["N", 0.3333, 0.5, 0.2334], ["N", 0.5, 0.8333, 0.2334], ["N", 0.5, 0.3333, 0.2334], ["N", 0.6667, 0.6667, 0.2334], ["N", 0.8333, 1.0, 0.2334], ["N", 0.6667, 0.1667, 0.2334], ["N", 0.8333, 0.5, 0.2334], ["N", 0.0, 0.8333, 0.2334], ["N", 1.0, 0.3333, 0.2334], ["H", 0.3333, 1.0, 0.2549], ["H", 0.1667, 0.1667, 0.2549], ["H", 0.3333, 0.5, 0.2549], ["H", 0.5, 0.8333, 0.2549], ["H", 0.6667, 0.6667, 0.2549], ["H", 0.6667, 0.1667, 0.2549], ["H", 0.8333, 0.5, 0.2549], ["H", 0.0, 0.8333, 0.2549], ["H", 1.0, 0.3333, 0.2549], ["O", 0.3673, 0.413, 0.7734], ["O", 0.904, 0.2124, 0.7201], ["O", 0.0999, 0.0943, 0.7244], ["O", 0.484, 0.8121, 0.6843], ["Al", 0.8445, 0.5657, 0.8286], ["O", 0.6714, 0.1298, 0.6861], ["Al", 0.1516, 0.162, 0.6498], ["O", 0.0064, 0.5624, 0.9623], ["O", 0.9749, 0.1664, 0.9221], ["O", 0.5516, 0.4906, 0.6315], ["O", 0.5208, 0.8754, 0.8307], ["O", 0.0674, 0.9803, 0.7844], ["Al", 0.4495, 0.3062, 0.7747], ["Al", 0.3532, 0.6928, 0.8361], ["O", 0.5052, 0.1427, 0.9221], ["Al", 0.1786, 0.9572, 0.7601], ["O", 0.6302, 0.2801, 0.6312], ["Al", 0.1509, 0.7858, 0.8085], ["O", 0.286, 0.6265, 0.9604], ["O", 0.3302, 0.7225, 0.632], ["O", 0.4873, 0.5419, 0.9632], ["O", 0.7195, 0.3338, 0.9613], ["O", 0.3373, 0.8589, 0.924], ["O", 0.3133, 0.1272, 0.773], ["Al", 0.7776, 0.3839, 0.8846], ["O", 0.731, 0.1858, 0.7701], ["O", 0.3583, 0.7013, 0.8737], ["Al", 0.2791, 0.8, 0.8883], ["O", 0.7888, 0.9153, 0.7024], ["O", 0.8359, 0.7181, 0.6317], ["Al", 0.0487, 0.4813, 0.8109], ["Al", 0.6515, 0.6621, 0.9479], ["O", 0.8106, 0.891, 0.818], ["O", 0.9303, 0.379, 0.676], ["Al", 0.4685, 0.7698, 0.7198], ["Al", 0.8405, 0.0089, 0.944], ["O", 0.4946, 0.3765, 0.7348], ["O", 0.1638, 0.8012, 0.7731], ["O", 0.6058, 0.1765, 0.8202], ["O", 0.8433, 0.0784, 0.8571], ["O", 0.3305, 0.221, 0.6312], ["O", 0.608, 0.9449, 0.7334], ["O", 0.3947, 0.9811, 0.873], ["O", 0.9744, 0.7395, 0.8192], ["O", 0.6078, 0.6587, 0.9129], ["Al", 0.9007, 0.3766, 0.7115], ["Al", 0.0124, 0.3267, 0.6518], ["O", 0.144, 0.2446, 0.8111], ["O", 0.6522, 0.6334, 0.6818], ["Al", 0.0936, 0.9672, 0.7026], ["O", 0.4617, 0.9448, 0.7808], ["O", 0.7755, 0.6161, 0.9621], ["O", 0.4026, 0.2754, 0.8158], ["O", 0.9464, 0.8163, 0.6856], ["Al", 0.122, 0.187, 0.94], ["Ge", 0.2824, 0.3007, 0.8856], ["Al", 0.5849, 0.2189, 0.7048], ["O", 0.5572, 0.9997, 0.633], ["O", 0.0657, 0.5034, 0.631], ["O", 0.6111, 0.7747, 0.6318], ["O", 0.7379, 0.366, 0.7194], ["Al", 0.668, 0.1744, 0.9405], ["Al", 0.1502, 0.7199, 0.7187], ["O", 0.438, 0.4413, 0.8692], ["O", 0.1199, 0.2497, 0.8718], ["Al", 0.965, 0.8956, 0.814], ["Al", 0.1799, 0.6938, 0.9434], ["Al", 0.4999, 0.314, 0.6469], ["Al", 0.1779, 0.5263, 0.7454], ["Al", 0.9787, 0.6737, 0.8885], ["O", 0.7774, 0.6434, 0.7327], ["O", 0.3009, 0.9476, 0.8229], ["O", 0.0203, 0.0041, 0.6299], ["Al", 0.6996, 0.904, 0.8409], ["O", 0.6046, 0.3083, 0.8713], ["O", 0.1104, 0.7897, 0.6313], ["O", 0.2088, 0.8414, 0.9648], ["O", 0.7687, 0.2257, 0.9038], ["O", 0.1539, 0.7046, 0.6826], ["Al", 0.0222, 0.8672, 0.6513], ["O", 0.2111, 0.3999, 0.7276], ["O", 0.879, 0.4603, 0.8039], ["O", 0.8439, 0.2025, 0.6324], ["O", 0.1945, 0.3396, 0.9623], ["O", 0.0824, 0.235, 0.6761], ["O", 0.5189, 0.035, 0.9648], ["Al", 0.3238, 0.4976, 0.9454], ["Al", 0.2363, 0.9872, 0.8565], ["Al", 0.7521, 0.045, 0.709], ["O", 0.5059, 0.2656, 0.6799], ["O", 0.3577, 0.5512, 0.8241], ["O", 0.1169, 0.017, 0.8358], ["Al", 0.264, 0.4209, 0.8], ["O", 0.1656, 0.0275, 0.6692], ["O", 0.8913, 0.769, 0.8937], ["Al", 0.857, 0.1254, 0.8937], ["O", 0.1128, 0.6584, 0.9091], ["O", 0.6718, 0.5094, 0.83], ["O", 0.1816, 0.6572, 0.8232], ["O", 0.0011, 0.038, 0.9617], ["Al", 0.5208, 0.3769, 0.8436], ["O", 0.8952, 0.5299, 0.8623], ["O", 0.1497, 0.4737, 0.7816], ["O", 0.3281, 0.1657, 0.872], ["O", 0.0328, 0.5285, 0.7298], ["O", 0.2647, 0.2309, 0.9192], ["O", 0.4912, 0.1099, 0.7323], ["O", 0.9974, 0.35, 0.8344], ["Al", 0.6852, 0.1676, 0.6495], ["Ge", 0.5759, 0.0559, 0.7553], ["Al", 0.4644, 0.6129, 0.8849], ["O", 0.6364, 0.3773, 0.7747], ["Al", 0.2161, 0.1319, 0.805], ["O", 0.157, 0.8847, 0.7248], ["Al", 0.3974, 0.4617, 0.7369], ["O", 0.3075, 0.112, 0.9619], ["O", 0.7178, 0.8349, 0.9621], ["O", 0.1296, 0.2941, 0.6289], ["Al", 0.1585, 0.6709, 0.6484], ["Al", 0.75, 0.7914, 0.893], ["O", 0.7797, 0.1181, 0.9603], ["O", 0.3277, 0.496, 0.9093], ["Ge", 0.4814, 0.0025, 0.8156], ["O", 0.7685, 0.9483, 0.9093], ["Al", 0.6806, 0.468, 0.7398], ["Al", 0.7201, 0.3021, 0.7938], ["Ge", 0.6689, 0.6605, 0.6471], ["Al", 0.8375, 0.5057, 0.9477], ["Al", 0.4723, 0.1513, 0.8859], ["Al", 0.0752, 0.2294, 0.7139], ["O", 0.4916, 0.6351, 0.7301], ["O", 0.8289, 0.5055, 0.9122], ["O", 0.6292, 0.7619, 0.8655], ["O", 0.1393, 0.8159, 0.8709], ["Al", 0.4938, 0.8299, 0.6495], ["Ge", 0.365, 0.0034, 0.9457], ["Al", 0.0257, 0.215, 0.8404], ["Al", 0.783, 0.7537, 0.7058], ["O", 0.2925, 0.7032, 0.7332]]}, "definitions": "The barrier for holes is the channel's valence edge less the insulator's, and that for electrons is the insulator's conduction edge less the channel's. By our own rule, the glass's valence edge passes over one filled level for every 20 anions, which in oxides usually puts it 0.2 to 0.7 eV under the highest, and with nitrogen can put it further. Its conduction edge passes over up to as many empty levels that are spread over fewer than ten atoms.", "run_times": ["r²SCAN and HSE06 on the channel's crystal (4 atoms): 11 s on 16 vCPUs (Intel Xeon).", "melt, quench and vibrations of the glass with PET-MAD, 6 runs (125 atoms): 2,701 to 3,593 s each on 4 vCPUs (AMD EPYC).", "r²SCAN relaxation of the glass in the DFT code, 6 runs (125 atoms): 142 to 636 s each on 16 vCPUs (AMD EPYC, Intel Xeon).", "levels of the glass in the DFT code, once with HSE06 and twice with dielectric-dependent PBE0, 6 runs (125 atoms): 190 to 408 s each on 16 vCPUs (AMD EPYC, Intel Xeon).", "melt and quench of the insulator on the channel with PET-MAD, 10 runs (307 atoms): 1,398 to 2,765 s each on 16 vCPUs (AMD EPYC).", "r²SCAN relaxation of the stack in the DFT code, 10 runs (397 atoms): 320 to 1,260 s each on 16 vCPUs (AMD EPYC, Intel Xeon)."]}